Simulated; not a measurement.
{"formula": "GdCl3", "space_group": "P6_3/m", "property": "dielectric response", "method": {"name": "r²SCAN finite displacements for the vibrations and the Born charges, by forces and Berry phases, and HSE06 perturbation theory for the electronic permittivity, at 0 K, in its magnetic order", "program": "dft", "known_error": "In our tests of this method on magnetic insulators in which HSE06 gave a value, most of them with a U, the electronic permittivity was typically 5% from the measured one (12 crystals, whose mean errors reached 10%), and the static one typically 7% (15, many measured at room temperature, whose mean errors reached 21%)."}, "notes": ["Perturbation theory here doesn't take r²SCAN with spin, so the electronic permittivity is HSE06's, on the same structure.", "The indices and the reflectance, at normal incidence, hold well below the gap and above the vibrations, and the polarisability is by Clausius and Mossotti's relation. A single permittivity is a mean over directions, and the single index and the reflectance follow from the mean electronic permittivity. The principal indices are listed lowest first, and the birefringence is their spread.", "Tensors have x along a and y in the plane of a and b, and a Born tensor is that of the atom at its site's listed position, with a row for each direction of the field.", "The listed frequencies are harmonic, at Γ and transverse, with each degenerate set given once. Stability away from Γ wasn't calculated.", "The remaining notes are on the crystal's structure and ground state.", "The gap of a halide in r²SCAN is typically 25 to 35% too narrow, by our tests.", "r²SCAN can choose the wrong magnetic order, or give one to a crystal that really has none."], "caution": "The crystal's structure or ground state is in some doubt; see the notes after the results.", "values": {"static_permittivity": 9.19, "electronic_permittivity": 3.54, "ionic_permittivity": 5.65, "refractive_index": 1.88, "principal_refractive_indices": [1.855, 1.855, 1.938], "birefringence": 0.083, "reflectance_below_the_gap": 0.094, "electronic_polarisability_Å3_per_formula_unit": 10.8, "static_permittivity_tensor": [[8.47, 0, 0], [0, 8.47, 0], [0, 0, 10.6]], "electronic_permittivity_tensor": [[3.44, 0, 0], [0, 3.44, 0], [0, 0, 3.75]], "born_charges_e": [{"site": "Gd", "mean": 3.84, "tensor": [[3.54, -0.04, 0], [0.04, 3.54, 0], [0, 0, 4.45]]}, {"site": "Cl", "mean": -1.28, "tensor": [[-0.66, -0.01, 0], [-0.04, -1.7, 0], [0, 0, -1.48]]}], "infrared_active_frequencies_cm-1": [143, 151, 210], "permittivity_that_each_adds": [3.14, 2.29, 0.21], "other_optical_frequencies_cm-1": [81, 90, 122, 170, 179, 189, 196, 224, 228, 228, 267], "highest_polar_longitudinal_frequency_cm-1": 253}, "structure": {"cell": {"a": 7.447, "c": 4.09}, "sites": [["Gd", "2c", "1/3", "2/3", 0.25], ["Cl", "6h", 0.392, 0.0893, 0.25]], "relaxed_in": "r²SCAN", "starting_structure": "a measured one from the Crystallography Open Database"}, "ground_state": {"method": "r²SCAN", "program": "dft", "energy_above_hull_meV_per_atom": 0, "magnetic_order": "ferromagnetic", "kind_of_order_is_decided_in_this_method": false}, "notes_on_the_results": {"notes": ["Of the 5.65 that the ions add to the mean permittivity, 3.14 comes from the vibration at 143 cm⁻¹ (kinetic energy 65% Cl and 35% Gd) and 2.29 from that at 151 cm⁻¹ (60% Cl and 40% Gd). The polar vibrations' mean frequency, weighted by what each adds and taken over inverse squares, is 148 cm⁻¹.", "The lowest optical vibration's kinetic energy is 95% Gd, and the highest one's 100% Cl.", "The structure's symmetry forbids piezoelectricity.", "For comparison, the crystal was relaxed again and calculated wholly in PBEsol. Its volume there is 4.2% smaller. Its gap on the k-mesh is then 2.20 eV. That gives a mean electronic permittivity of 4.23 and a static one of 9.69, with the lowest vibration at 82 cm⁻¹. That relaxation, and any run in PBEsol with phonons or Berry phases, count in this record's times, but not in its values.", "The remaining notes are on the crystal's structure and ground state.", "The magnetic order is undecided, since the lowest states are too close to rank with confidence.", "The gap depends on the order: in r²SCAN and on the same k-points, another state, with opposed spins and no net moment, has a gap that is 0.06 eV wider."]}, "run_times": {"this_property": ["r²SCAN finite-difference Γ-point phonons with their ground state (8 atoms, 54 k-points, spin-polarised): 39 s on 16 vCPUs (AMD EPYC).", "r²SCAN single point with Berry-phase polarisation, 8 runs (8 atoms, 54 k-points, spin-polarised): 11 to 25 s each on 4 vCPUs (AMD EPYC), summing to 2.7 min.", "HSE06 single point (8 atoms, 16 k-points, spin-polarised): 12 s on 16 vCPUs (AMD EPYC).", "HSE06 DFPT permittivity and Born charges with their ground state (8 atoms, 16 k-points, further k-points of its own for the field's response, spin-polarised): 2.3 min on 16 vCPUs (AMD EPYC).", "PBEsol single point, 2 runs (8 atoms, spin-polarised): 9 s (54 k-points) and 10 s (225 k-points) on 4 vCPUs (AMD EPYC).", "PBEsol relaxation (8 atoms, 54 k-points, spin-polarised, 6 steps): 13 s on 4 vCPUs (AMD EPYC).", "PBEsol single point with band energies, 2 runs (8 atoms, 225 k-points, spin-polarised): 13 s (bands at 13 k-points) and 18 s (bands at 50 k-points) on 4 vCPUs (AMD EPYC).", "PBEsol DFPT Γ-point phonons, permittivity and Born charges with their ground state (8 atoms, 112 k-points, further k-points of its own for the field's response, spin-polarised): 31 s on 16 vCPUs (AMD EPYC).", "Together these used 73 vCPU-minutes."]}}